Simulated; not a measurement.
{"step": "SiHCl3* → SiCl3* + H*", "covered_by": "CH3O*, 6 in the cell, or 3.9 a nm²", "face": "NbSi₂(10-12)", "about": "Part of a network of reactions for the thermal atomic layer deposition of NbSi2 on itself. The slab was cut from the crystal at rev-vdW-DF2's lattice (a = 4.810, c = 6.607 Å), and is 7.6 Å thick, with its lowest 52% of atoms held and Si outermost. In rev-vdW-DF2 it had the lowest surface energy, by only 1 to 3%, of 24 endings of 6 low-index faces that aren't polar, each in its smallest cell, at chemical potentials midway between those of the film's equilibria with its two neighbouring solids. In rev-vdW-DF2's tests of this slab with Cl, CO and an adatom, a finer k-mesh than the energies' moved an energy of adsorption by up to 0.006 eV (0.5%), a wider cell (where the site was the same) by 0.01 eV (1.0%), and more held layers by 0.03 eV (2.5%), where the percentages are of those energies' mean size.", "method": "Plane-wave PAW DFT in our DFT code. rev-vdW-DF2 made the structures and vibrations, from starts that learned potentials proposed, and r²SCAN+rVV10, optB88-vdW and RPBE are single points on those structures. optB88-vdW is close kin to rev-vdW-DF2, so their agreement shows little. RPBE has no dispersion, so it binds large fragments too weakly, to the slab and to each other. A star marks what is adsorbed. Energies are electronic, with no zero-point energy unless they say so. PET-MAD ran with D3 dispersion. The slab is Nb27Si60, with its lowest 45 atoms held, in a cell of 1.53 nm² by 25 Å, with a dipole correction. Its k-mesh is 2×2 shifted for structures and 3×3 shifted for energies, which are extrapolated from a Gaussian smearing of 0.2 eV. Each energy had a search for lower electronic states. rev-vdW-DF2's also tested for a magnet, and the other methods have spin only where it found one. In a bond or a structure the slab's atoms are marked (s) and the layer's (l), and z is from the slab's highest atom under the layer alone. Atoms count as bonded within 1.22 times the sum of their covalent radii plus 0.1 Å, and hollows of different stacking aren't told apart. Wavenumbers are with the slab held still, so by the reduced mass the stretch of a bond to one of its atoms is too low, by up to about half where that atom is much the lighter. The layer is held still too, so the stretch of a heavy atom's bond to one of its light atoms can be several times too low. The layer's copies are spectators, and whatever the equation names is added to them. Every structure has that same count, which stay whole on the slab but are arranged anew, and its energy is taken against the layer alone, as its own search arranged it, which needn't be the lowest way. What is added can squeeze the spectators into the rest of a small cell, which can cost more than on a wide face at this coverage. Only a metal atom that is added, bare or in a complex, may bond to spectators, and not if one of its ligands is their like. Any other bond to one counts as another species, and so as another step. Whether such a layer would form, or last at a process's temperature, isn't tested here. Each reactant and product is at its lowest found, in a cell of its own with the whole layer. But SiHCl3* was sought by landing the free molecule, so a lower form may lie behind a barrier. A path may pass through such a form, and the values still count from the given one.", "the_layer_alone_in_rev-vdW-DF2": {"copies_by_their_bonds": {"O to 1 Nb and 1 Si": 6}}, "search": "The learned potential PET-MAD began 18 scans and 40 guesses with the bonds half made, tried tops in 96 further arrangements of the spectators, and refined the lowest. DFT tried 2 of its lowest paths, and a lower one may exist. Moves between sites, of the spectators too, are taken to be faster than the step.", "known_errors": ["Against 15 barriers of small molecules on Ru, Rh, Ir and NiAl, derived from measurements (three are those of functionals that match molecular beams, one of them RPBE), the mean absolute error was 0.41 eV (46% of the mean size) in rev-vdW-DF2, 0.50 (55%) in r²SCAN+rVV10, 0.35 (39%) in optB88-vdW and 0.16 (18%) in RPBE. On average rev-vdW-DF2 put the 7 from the gas 0.56 eV (77%) too low, the 5 splittings on the surface 0.29 eV (31%) too low and the 3 recombinations 0.28 eV (22%) too high. In rev-vdW-DF2, 29 differences between them of over 0.2 eV (0.87 on average) were 58% off, and 86% had the right sign. So rev-vdW-DF2 missed our pass mark (0.2 eV and 25%, with differences under 50% off and 85% right in sign). RPBE met it. Trends between faces are barely tested. No measured case had a halogen, a precursor or a large ligand, or was on Mo or a silicide.", "That check is of clean faces. Among spectators only two values were checked, water's binding among O on Ru and CO's barrier to burning among O on Rh (with 0.44 of a layer, against the measured 0.5), and the mean absolute error was 0.18 eV (20% of the mean size) in rev-vdW-DF2, 0.33 (37%) in r²SCAN+rVV10, 0.18 (21%) in optB88-vdW and 0.27 (30%) in RPBE. These are too few for a pass.", "A lower arrangement may exist. A fragment that is no step's reactant has seldom had such a start.", "Of 161 random states and tops on covered faces, a search twice as long from another seed found one lower by over 0.1 eV for 29 (18%), by 1.12 eV at most, and only a higher one for 25. It found one for 1 of the 2 that had none.", "In 14 random cases with no spin in the narrower cells, VASP's r²SCAN+rVV10 gave the saddles' heights over their two ends within 0.008 eV of this program's on average (1.0% of their mean size), and 0.04 eV at worst."], "outcome": "The top is a saddle that was converged on DFT's forces, with a negative curvature along its mode. DFT relaxations from its two sides gave the structures before and after it. Those could stop at 0.05 eV/Å, so either may be a shelf and no true minimum. The saddle's mode hardly changes the reacting Si–H distance, so it's mainly another motion, such as a turn, a slide or an approach to the slab.", "top_above_the_reactants_eV": {"covered": {"rev-vdW-DF2": 0.26, "r²SCAN+rVV10": 0.31, "optB88-vdW": 0.27, "RPBE": 0.52, "range": "0.26 eV, 76% of their mean size (0.05 eV without RPBE)"}}, "top_above_the_free_molecule_eV": {"covered": {"rev-vdW-DF2": -0.27, "r²SCAN+rVV10": -0.23, "optB88-vdW": -0.4, "RPBE": 0.82, "range": "1.22 eV, 284% of their mean size (0.17 eV without RPBE)", "signs": "differ, but only by RPBE's"}, "clean": {"rev-vdW-DF2": -0.26, "r²SCAN+rVV10": -0.26, "optB88-vdW": -0.3, "RPBE": 0.64}}, "rise_of_the_top_from_the_clean_face_eV": {"rev-vdW-DF2": -0.01, "r²SCAN+rVV10": 0.03, "optB88-vdW": -0.11, "RPBE": 0.18, "range": "0.29 eV, of values near zero (0.14 eV without RPBE)", "signs": "differ, but only by RPBE's"}, "rates": {"about": "By transition-state theory, at kT/h over the highest in free energy of the top and the two sides, with no tunnelling, diffusion or count of equivalent paths. Where two fragments meet, a constant is per site, and is to be multiplied by both coverages. The adsorbate's atoms vibrate harmonically on a rigid slab, with imaginary modes and those under 50 cm⁻¹ raised to that, which understates the entropy of what is loosely bound. They leave out the layer's own vibrations and the entropy of its arrangements. The products apart have no energy here, so no rise to them is counted.", "°C": [200, 300, 400], "forward": {"rev-vdW-DF2_zero_point_change_to_the_top_eV": -0.04, "rev-vdW-DF2_prefactor_over_the_top_at_300_°C_per_s": "4.2e+11", "log10_rate_constant_per_s": {"rev-vdW-DF2": [9.2, 9.7, 10.0], "r²SCAN+rVV10": [8.8, 9.3, 9.6], "optB88-vdW": [9.1, 9.6, 9.9], "RPBE": [6.5, 7.4, 8.1], "range": [2.7, 2.3, 1.9], "range_without_RPBE": [0.4, 0.4, 0.4]}}, "from_the_gas": {"about": "Of an ideal gas that is trapped at every collision, and then either leaves or takes this step, on 15 sites a nm². It assumes a free way to where the path begins, which may be a ready hole in the layer, so the real chance may be orders of magnitude lower.", "collisions_per_site_and_s_at_10_Pa": [6900.0, 6300.0, 5800.0], "log10_chance_per_collision_if_the_way_in_is_free": {"rev-vdW-DF2": [-1.5, -1.8, -2.0], "r²SCAN+rVV10": [-1.9, -2.2, -2.4], "optB88-vdW": [-0.3, -0.7, -1.1], "RPBE": [-13.1, -11.4, -10.2], "range": [12.8, 10.7, 9.1], "range_without_RPBE": [1.6, 1.5, 1.3]}}}, "in_rev-vdW-DF2": {"apart": {"SiHCl3*": "it lies clear of the slab"}, "along_the_path": {"before": {"eV_against_the_top_on_the_structures_mesh": -0.19, "parting_Si2–H3_Å": 1.48, "bonded": "it lies clear of the slab"}, "top": {"eV_against_the_top_on_the_structures_mesh": 0.0, "parting_Si2–H3_Å": 1.53, "bonded": "H to 1 Nb"}, "after": {"eV_against_the_top_on_the_structures_mesh": -0.66, "parting_Si2–H3_Å": 2.06, "bonded": "Si to 1 Nb and 1 Si; H to 1 Nb and 1 Si"}}, "at_the_top": {"bonds_to_the_slab_Å": {"H3–Nb(s)": [2.1]}, "own_bonds_Å": {"Cl1–Si2": 2.08, "Si2–H3": 1.53, "Si2–Cl4": 2.06, "Si2–Cl5": 2.05}, "bader_charge_e": -0.21, "bader_charges_e": {"Cl1": -0.73, "Si2": 2.65, "H3": -0.64, "Cl4": -0.74, "Cl5": -0.75}, "work_function_eV": {"the_layer_alone": 3.12, "with_it": 3.68}, "wavenumbers_cm-1": "96i 42 60 71 92 99 161 178 194 359 409 507 552 889 1766", "to_the_nearest_spectators_Å": ["Cl5–H(l) 2.90", "Cl4–H(l) 2.92", "Cl4–H(l) 3.05"], "structure_Å": "Cl1 0.00 0.00 3.66; Si2 0.04 1.55 2.27; H3 0.12 0.69 1.00; Cl4 1.55 2.76 2.98; Cl5 -1.75 2.52 2.50; Nb(s) 0.41 1.11 -1.04; H(l) -2.92 -0.13 2.55; H(l) 0.16 5.13 1.98; H(l) 3.02 5.37 2.45"}}, "notes": ["On the clean face, the saddle's mode hardly changes the reacting Si–H distance, so it's mainly another motion, such as a turn, a slide or an approach to the slab.", "In RPBE the reactant lies above the free molecule at this structure, so barriers and rates from that state mean little there."], "doubts": ["Some of these results are doubtful; see the notes after them."], "notes_on_the_results": {"doubts": ["On PET-MAD 18 of 56 starts of SiHCl3* broke up, so it may split where it reaches the slab, as most of those starts put it in a ready hole in the layer. Its state is only the lowest that stayed whole."]}, "run_times": ["a search for a fragment's layers with the learned potential PET-MAD (197 atoms): 9,747 s on 16 vCPUs (AMD EPYC).", "anneals by molecular dynamics, and relaxations with a learned potential, and not DFT (117 atoms): 45 s on one shared H100.", "relaxations with a learned potential, and not DFT (117 atoms): 1 s on one shared H100.", "rev-vdW-DF2 relaxation of a slab in our DFT code, 5 runs (117 atoms): 162 to 1,759 s each on 16 vCPUs (AMD EPYC, Intel Xeon).", "rev-vdW-DF2 single point on a slab in our DFT code, with a search for lower electronic states, 3 runs (117 to 122 atoms): 44 to 436 s each on 16 vCPUs (AMD EPYC, Intel Xeon).", "a search for a fragment's poses with the learned potential PET-MAD (92 atoms): 611 s on 16 vCPUs (AMD EPYC).", "a search for a step's saddles with the learned potential PET-MAD, 2 runs (92 to 122 atoms): 1,451 to 2,813 s each on 16 vCPUs (AMD EPYC, Intel Xeon).", "a search for a fragment's poses among spectators with the learned potential PET-MAD (122 atoms): 586 s on 16 vCPUs (Intel Xeon).", "rev-vdW-DF2 search for a saddle and its ends in our DFT code, with the learned potential PET-MAD choosing the steps (122 atoms): 6,821 s on 16 vCPUs (Intel Xeon).", "r²SCAN+rVV10 single point on a slab in our DFT code, with a search for lower electronic states, 2 runs (117 to 122 atoms): 119 to 239 s each on 16 vCPUs (AMD EPYC).", "optB88-vdW single point on a slab in our DFT code, with a search for lower electronic states, 2 runs (117 to 122 atoms): 59 to 78 s each on 16 vCPUs (AMD EPYC).", "RPBE single point on a slab in our DFT code, with a search for lower electronic states, 2 runs (117 to 122 atoms): 66 to 122 s each on 16 vCPUs (AMD EPYC, Intel Xeon).", "rev-vdW-DF2 force constants of an adsorbate by finite differences in our DFT code (122 atoms): 468 s on 16 vCPUs (AMD EPYC)."]}